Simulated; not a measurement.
{"formula": "MoS2", "space_group": "R3m", "property": "a dopant's or impurity's charge states, levels and formation energy", "of": {"defect": "Nb on Mo's site"}, "series": ["Guests on Mo's site in MoS2 (R3m)", "Nb on Mo's site in different crystals"], "results": {"r²SCAN+rVV10": {"method": {"name": "r²SCAN+rVV10 supercell at one k-point, searched from several starting structures in PBEsol, corrected for its size, and set against HSE06's band edges, with the energies of the states that are stable or nearly so from a larger supercell of 96 atoms at four k-points", "program": "VASP 6.6.1 for the supercells and the alignment of the band edges, and our DFT code for the host's permittivities, gap in HSE06 and competing phases, with our own scripts for the search, the relaxations and the size correction", "known_error": "As it's run here, against 33 measured levels of 4d and 5d metals on a site (21 in Si or Ge), this method was 0.18 eV off on average, or 14% of the gap (35% at worst), and mostly too high, where guessing mid-gap is 26% off. Any that it didn't find in the gap (5) count as at its edge. That passed our mark. As it's run here, 16 levels of single donors were 0.12 eV from measured ones on average, or 39% of their mean depth. It gave no value for 4 more, which may be the harder ones. The tests of the method as it's run here weren't blind: the calculation, and our rules for which values count, were refined after results on those cases had been seen, though nothing was fitted to them. With earlier builds and no larger supercell, a blind test missed our pass mark on 20 donors, whose depths were 0.15 eV from measured ones on average (75% of the mean depth). Formation energies were checked only for 8 interstitial 3d metals in Si, and were 0.43 eV (16%) from measured ones on average, and mostly too low.", "formation_energies": "They are VASP's, all shifted by under 0.01 eV, which is our DFT code's difference from it on single points at a charge of −1, each with its own elements. That is because VASP's PAW files here are lighter."}, "values": {"host_band_gap_in_HSE06_eV": 1.43, "stable_charges": [0, -1], "transition_levels": [{"charges": "0/-1", "rests_on": "a hydrogen-like model with r²SCAN's band mass", "above_valence_band_eV": 0.08, "below_conduction_band_eV": 1.34, "kind": "shallow acceptor"}], "formation_energy_with_fermi_level_at_valence_band_top_eV": {"0": 0.08, "-1": 0.16}, "formation_energy_with_fermi_level_in_mid_gap_eV": -0.55, "growth_for_these_energies": {"favours_the_defect": "most", "chemical_potentials_from_elements_at_0_K_eV": {"Nb": -3.17, "Mo": -2.47}, "in_equilibrium_with": ["solid NbS₂ from the Materials Project"]}}, "bader_charges": {"method": "Bader's partition of r²SCAN+rVV10's density in our DFT code, on VASP's structures and spins, in units of e. They are usually much smaller than formal charges.", "by_the_cell's_charge": {"−1": {"guest": 1.68, "atom_that_it_replaces": 1.33, "nearest_neighbours": [{"element": "S", "count": 6, "mean_charge": -0.75, "in_the_perfect_crystal": -0.66}]}}}, "second_code": {"method": "Our DFT code repeated the stable states in r²SCAN+rVV10 as single points on VASP's structures and spins, with its own PAW files and its own energies of the elements. It then searched each for a lower electronic state, with the spin free and the atoms held. The structures, the band edges, any change in a larger supercell and any hydrogen-like estimate are taken from the first calculation, so those aren't checked.", "formation_energy_from_the_elements_in_mid_gap": {"VASP_eV": -1.25, "dft_eV": -1.25, "difference_as_percent": -0.2}, "search_by_charge": {"−1": "It found no state more than 0.05 eV lower."}}}, "HSE06": {"method": {"name": "HSE06 supercell at one k-point, with the atoms relaxed from where r²SCAN+rVV10 left them after a search in PBEsol, and corrected for its size, with r²SCAN+rVV10's changes of energy in a larger supercell of 96 atoms at four k-points", "program": "Our DFT code, after the semilocal runs in VASP 6.6.1, with our own scripts for the search, the relaxations and the size correction", "known_error": "As it's run here, against 33 measured levels of 4d and 5d metals on a site (21 in Si or Ge), this method was 0.12 eV off on average, or 10% of the gap (32% at worst), and mostly too high, where guessing mid-gap is 26% off. Any that it didn't find in the gap (6) count as at its edge. That passed our mark. As it's run here, 19 levels of single donors were 0.10 eV from measured ones on average, or 32% of their mean depth. It gave no value for 1 more, which may be the harder ones. The tests of the method as it's run here weren't blind: the calculation, and our rules for which values count, were refined after results on those cases had been seen, though nothing was fitted to them. With an earlier build of VASP, no larger supercell and the atoms held, a blind test missed our pass mark on 20 donors, whose depths were 0.13 eV from measured ones on average (59% of the mean depth)."}, "values": {"host_band_gap_eV": 1.3, "stable_charges": [0, -1], "transition_levels": [{"charges": "0/-1", "rests_on": "a hydrogen-like model with r²SCAN's band mass", "above_valence_band_eV": 0.08, "below_conduction_band_eV": 1.21, "kind": "shallow acceptor"}]}}, "DD-RSH-CAM": {"method": {"name": "DD-RSH-CAM supercell at one k-point, with the atoms relaxed from where r²SCAN+rVV10 left them after a search in PBEsol, and corrected for its size, with r²SCAN+rVV10's changes of energy in a larger supercell of 96 atoms at four k-points", "program": "Our DFT code, after the semilocal runs in VASP 6.6.1, with our own scripts for the search, the relaxations and the size correction", "known_error": "As it's run here, against 31 measured levels of 4d and 5d metals on a site (21 in Si or Ge), this method was 0.17 eV off on average, or 13% of the gap (32% at worst), and mostly too high, where guessing mid-gap is 25% off. Any that it didn't find in the gap (6) count as at its edge. That passed our mark. It gave no value for 2 more. As it's run here, 20 levels of single donors were 0.15 eV from measured ones on average, or 50% of their mean depth, and mostly too deep. The tests of the method as it's run here weren't blind: the calculation, and our rules for which values count, were refined after results on those cases had been seen, though nothing was fitted to them. With an earlier build of VASP, no larger supercell and the atoms held, a blind test missed our pass mark on 17 donors, whose depths were 0.19 eV from measured ones on average (79% of the mean depth)."}, "values": {"host_band_gap_eV": 1.32, "stable_charges": [0, -1], "transition_levels": [{"charges": "0/-1", "rests_on": "a hydrogen-like model with r²SCAN's band mass", "above_valence_band_eV": 0.08, "below_conduction_band_eV": 1.24, "kind": "shallow acceptor"}]}}}, "agreement": "The functionals r²SCAN+rVV10, HSE06 and DD-RSH-CAM agree that this defect can turn negative (an acceptor level), and that it is stable at a charge of 0 and −1. A level counts here however deep it is, and needn't dope the crystal. The one level that can be compared is (0/−1): r²SCAN+rVV10, HSE06 and DD-RSH-CAM make it shallow by the same hydrogen-like model, and differ by under 1% of the gap. These results aren't independent: the hybrids start from r²SCAN+rVV10's structures and spins, or from each other's, and try no other charge, and r²SCAN+rVV10 takes HSE06's band edges.", "formation_energy_from_the_elements_in_mid_gap": {"about": "The guest comes from its element at 0 K, and any atom that it replaces returns to its own, so no compound limits their chemical potentials. The Fermi level is in the middle of HSE06's gap, and each method has its own lowest charge there. The elements have r²SCAN's structures and magnetic orders in each method, but for weak moments and moves worth under 0.05 eV, and any change that r²SCAN found in a larger supercell is added in each. Unless it's noted otherwise, the r²SCAN and rev-vdW-DF2 values are VASP's, shifted by our DFT code's difference from it on single points in r²SCAN. The HSE06 value comes from the same code and supercells as its levels, with no dispersion forces. The rev-vdW-DF2 value comes from single points in VASP on r²SCAN's structures and spins, at each charge within 0.5 eV of the lowest in r²SCAN. HSE06's and rev-vdW-DF2's formation energies haven't been checked against measurements. HSE06's value rests on elemental Mo and Nb, and a hybrid is poorly suited to a metal with partly filled d bands.", "r²SCAN+rVV10": {"program": "VASP, shifted towards our DFT code", "charge": -1, "energy_eV": -1.25}, "HSE06": {"program": "our DFT code", "charge": -1, "energy_eV": -1.41, "by_charge_with_fermi_level_at_valence_band_top_eV": {"−1": -0.76}}, "rev-vdW-DF2": {"program": "VASP, shifted towards our DFT code", "charge": -1, "energy_eV": -1.15}, "agreement": {"on_the_sign": "they agree", "spread_eV": 0.26, "spread_as_percent_of_the_mean_size": 20}}, "explaining_quantities": {"about": "These are for the first supercell, and the charges that came out stable, except those whose energy is only an estimate. Each functional relaxes from the last one's structure, and stops once it's predicted to gain under 8 meV more (16 in r²SCAN, after its first step), so distances may be a few hundredths of an Å off its own minimum, or still the last one's. One k-point can split bonds that should be equal, by as much as 6% for a soft centre in a narrow gap, and so a splitting of that size doesn't show a real distortion. A guest's move off its site may be false too. Orbitals are Kohn–Sham ones at the supercell's one k-point, which misses the band edges, and count from that functional's own valence-band top with no correction for the cell's charge, so they aren't transition levels. The nearest atoms needn't all be bonded.", "host_band_edges_on_r²SCAN+rVV10's_structure_with_the_mean_potentials_aligned": {"r²SCAN+rVV10": {"valence_band_top_eV": 0.0, "conduction_band_bottom_eV": 1.03}, "HSE06": {"valence_band_top_eV": -0.29, "conduction_band_bottom_eV": 1.14}}, "host_static_permittivity_in_r²SCAN_principal_values": [5.9, 14.9, 14.9], "r²SCAN+rVV10": {"moments_and_shares": "within VASP's atomic spheres", "nearest_atoms_of_the_replaced_atom_Å": {"S": [2.4, 2.4, 2.4, 2.4, 2.4, 2.4]}, "by_charge": {"-1": {"no_atom_moved_in_this_functional": true, "nearest_atoms_Å": {"S": [2.44, 2.45, 2.45, 2.45, 2.45, 2.45]}, "guest_off_its_site_Å": 0.0, "largest_move_of_a_host_atom_Å": 0.05, "the_cell's_moment_μB": 0, "highest_filled_orbital": {"eV": -0.42, "percent_on_the_guest": 6}, "lowest_empty_orbital": {"eV": 1.17, "percent_on_the_guest": 0}}}}, "HSE06": {"moments_and_shares": "Hirshfeld's and Voronoi's, in our DFT code", "nearest_atoms_of_the_replaced_atom_Å": {"S": [2.39, 2.39, 2.39, 2.39, 2.39, 2.39]}, "by_charge": {"-1": {"no_atom_moved_in_this_functional": true, "nearest_atoms_Å": {"S": [2.43, 2.43, 2.43, 2.44, 2.44, 2.44]}, "guest_off_its_site_Å": 0.0, "largest_move_of_a_host_atom_Å": 0.05, "the_cell's_moment_μB": 0, "highest_filled_orbital": {"eV": -0.5, "percent_on_the_guest": 6}, "lowest_empty_orbital": {"eV": 1.58, "percent_on_the_guest": 1}}}}, "DD-RSH-CAM": {"moments_and_shares": "Hirshfeld's and Voronoi's, in our DFT code", "nearest_atoms_of_the_replaced_atom_Å": {"S": [2.39, 2.39, 2.39, 2.39, 2.39, 2.39]}, "by_charge": {"-1": {"no_atom_moved_in_this_functional": true, "nearest_atoms_Å": {"S": [2.43, 2.43, 2.43, 2.44, 2.44, 2.44]}, "guest_off_its_site_Å": 0.0, "largest_move_of_a_host_atom_Å": 0.05, "the_cell's_moment_μB": 0, "highest_filled_orbital": {"eV": -0.48, "percent_on_the_guest": 6}, "lowest_empty_orbital": {"eV": 1.6, "percent_on_the_guest": 1}}}}}, "structure": {"host": {"relaxed_in": "r²SCAN+rVV10", "relaxed_by": "our DFT code", "cell": {"a": 3.175, "c": 18.585}, "sites": [["Mo", "3a", 0, 0, 0], ["S", "3a", 0, 0, 0.2497], ["S", "3a", 0, 0, 0.417]], "starting_structure": "a measured one from the Crystallography Open Database"}, "defect_in_r²SCAN+rVV10": {"supercell_vectors_Å": [[6.351, -3.667, -6.195], [0.0, 7.333, -6.195], [6.351, 3.667, 6.195]], "the_16_nearest_atoms_from_the_guest_by_charge_Å": {"-1": [["S", 1.62, -0.94, -1.57], ["S", -1.62, -0.94, -1.57], ["S", -1.62, -0.94, 1.58], ["S", 1.62, -0.94, 1.58], ["S", 0.0, 1.88, 1.58], ["S", 0.0, 1.88, -1.58], ["Mo", 3.19, 0.0, 0.0], ["Mo", -3.19, 0.0, 0.0], ["Mo", 1.59, 2.77, 0.0], ["Mo", -1.59, 2.77, 0.0], ["Mo", 1.6, -2.76, 0.0], ["Mo", -1.6, -2.76, 0.0], ["S", 0.0, -3.66, 1.55], ["S", 0.0, -3.66, -1.55], ["S", 3.17, 1.83, 1.55], ["S", -3.17, 1.83, 1.55]]}}}, "notes": {"on all the methods": ["Charges from +1 to −1 were calculated, in a supercell of 48 atoms whose images lie 9.6 Å apart. There, at one mean-value k-point, away from Γ, VASP relaxed 20 defect structures with PBEsol, and then, with r²SCAN+rVV10, the best at each charge that the defect held. A relaxation stops, often at its first step in the second functional, once it is predicted to gain under 4 meV more in the first or 8 meV in the second (16 after its first step), and that gain is counted. One that runs out of steps may have up to 50 meV left. The size correction (after Kumagai and Oba) uses a static permittivity of 5.9 to 14.9 by axis. That correction takes the crystal as uniform, and served for the search's comparisons of sites, structures and spins in PBEsol and r²SCAN+rVV10, and for relaxation energies. For the formation energies and levels it was then replaced, in each functional and supercell, by a like correction for a Gaussian charge in a stack of dielectric slabs, one for each layer, with 0.7 Å of vacuum between them and the same overall permittivities. That includes a dipole across the nearest gap between layers, whose size was matched to the far atoms' potentials. None of the tests against measurements used the slabs. Of the structures in PBEsol, 8 began from random distortions, at charges of 0 and −1. Where PBEsol left other forms near the best there, the lowest few were relaxed in r²SCAN+rVV10 too. That stage found no clearly lower state that is counted.", "Only the nearest neighbours are listed, so longer bonds may be left out.", "Every value leaves out spin–orbit coupling, which in r²SCAN+rVV10 narrows the host's gap by 0.03 eV (3%).", "The host was relaxed with its symmetry kept. On a coarser k-mesh that both codes took, VASP's gap with the supercell's PAW files differs from our DFT code's in HSE06 by +0.014 eV (+1.0%), and in DD-RSH-CAM by +0.005 eV (+0.4%).", "DD-RSH-CAM's share of exact exchange comes from the electronic permittivity in r²SCAN, and wasn't made self-consistent. Fitted to the screening in the random-phase approximation on r²SCAN's bands, its inverse range is 1.39 Å⁻¹.", "The search can still miss a lower structure. In 91 settled defects of a random sample, twelve further random starting structures at each charge that they held lowered the least energy at some Fermi level by over 0.1 eV in 11, in r²SCAN's first supercell. The median of those falls was 0.4 eV (17% of the gap), and the largest 1.9 eV. Counting unstable charges too, 27 of 424 states fell by over 0.1 eV. This record's values include no such further random structures.", "To scale any error here, 0.1 eV is 7% of this crystal's gap in HSE06. The tests and other runs of ours that the methods' notes cite mostly used earlier builds of the programs."], "on r²SCAN+rVV10": ["Aligned by the mean electrostatic potential, HSE06's valence-band top lies 0.29 eV below r²SCAN+rVV10's, and its conduction-band bottom 0.11 eV above r²SCAN+rVV10's, whose gap is 1.03 eV with the supercell's settings. Unless it is said below, a deep level stays put while those edges move, so its depth changes by that edge's shift.", "With r²SCAN+rVV10, VASP also relaxed the states that are stable or nearly so in a larger supercell, of 96 atoms whose images lie 12.7 Å apart, and corrected them likewise. That changed their energies by +0.02 eV at −1. In that cell they and the perfect crystal were last relaxed with four k-points in place of one, which by itself changed their energies by up to 0.01 eV. The results include those changes, while the structures are the first cell's. Any other charge takes the change of the nearest one that was repeated. Counting from the valence-band top, the first cell alone gave (0/−1) shallow, about 0.083 eV from the valence-band top by a hydrogen-like model.", "The level (0/−1) is shallow: no deeper state of its hole was found by a search that began in PBEsol, and a hydrogen-like model with a calculated band mass of 0.74 free-electron masses binds it by roughly 0.083 eV.", "At a charge of −1, it has 6 S at 2.45 Å, where Mo had 6 S at 2.40 Å.", "Each layer's mean position in its plane was held, since in a supercell one defect can make whole layers slide, as it couldn't in a large crystal. Where Nb has a partly filled d or f shell, its levels are less sure, since r²SCAN misplaces such a shell.", "With the Fermi level at the valence-band top, the formation energy is 0.97 eV at a charge of +1. By these runs that charge is never stable, and in a larger cell the defect may not keep it.", "With the Fermi level less than 1.27 eV below the conduction-band bottom its energy is below zero, so it would form until it had pushed the Fermi level back.", "The chemical potentials rest on energies at 0 K in r²SCAN+rVV10, by our DFT code, of the elements, the host and any competing phases, each relaxed within its symmetry and searched for lower magnetic states in small cells. Those phases were picked from lists of known and predicted crystals by earlier calculations and learned potentials' estimates, so one may have been missed. Unmeasured cells that seem to be only the host with a little of the guest weren't counted.", "The formation energy depends only on the difference between the two chemical potentials, and other pairs may give the same."], "on HSE06": ["Our DFT code then relaxed the perfect cell and three of the defect's structures in HSE06, on the same lattice but without dispersion forces. The perfect cell's atoms moved by up to 0.02 Å, which gained 0.12 eV, and the defect's structures were given the same moves beforehand. The valence-band top and the gap of 1.30 eV are HSE06's by our DFT code for the crystal's own cell, whose atoms were relaxed likewise, but on a k-mesh and with its symmetry kept. That narrowed the gap by 0.13 eV.", "At each structure's end our DFT code searched for a lower electronic state, with the net spin free. The atoms were held in that search, so it can miss a state that is lower only once they have moved. For the states that count it found none more than 0.03 eV lower.", "With r²SCAN+rVV10, VASP also relaxed the states that are stable or nearly so in a larger supercell, of 96 atoms whose images lie 12.7 Å apart, and corrected them likewise. That changed their energies by +0.02 eV at −1. In that cell they and the perfect crystal were last relaxed with four k-points in place of one, which by itself changed their energies by up to 0.01 eV. HSE06 wasn't run in that cell, and its energies at those charges are given the same changes. Any other charge takes the change of the nearest one that was repeated.", "As the Fermi level rises through the gap, the defect's charge goes from 0 to −1. (0/−1) is shallow: no deeper state of its hole was found, and a hydrogen-like model with a calculated band mass of 0.74 free-electron masses binds it by roughly 0.083 eV. No positive state was found to be stable in the gap (though the crossing (+1/−1) lies only 0.34 eV inside the valence band).", "Counting from the valence-band top, the study from r²SCAN+rVV10's energies, in HSE06's gap of 1.43 eV on r²SCAN's structure, has (0/−1) shallow, about 0.083 eV from the valence-band top by a hydrogen-like model.", "At a charge of −1, it has 6 S at 2.44 Å, where Mo had 6 S at 2.39 Å.", "The defect's own relaxation in HSE06 gained 0.00 eV at +1, 0.00 eV at 0 and 0.00 eV at −1.", "Each layer's mean position in its plane was held, since in a supercell one defect can make whole layers slide, as it couldn't in a large crystal. Where Nb has a partly filled d or f shell, its levels are less sure, since its starting structures and spins come from semilocal functionals, and a hybrid too can misplace such a shell.", "A shallow level's depth isn't the hybrid's own, since the model takes the mass and permittivity that the study in r²SCAN used."], "on DD-RSH-CAM": ["Our DFT code then relaxed the perfect cell and three of the defect's structures in DD-RSH-CAM, on the same lattice but without dispersion forces. The perfect cell's atoms moved by up to 0.02 Å, which gained 0.13 eV, and the defect's structures were given the same moves beforehand. The valence-band top and the gap of 1.32 eV are DD-RSH-CAM's by our DFT code for the crystal's own cell, whose atoms were relaxed likewise, but on a k-mesh and with its symmetry kept. That narrowed the gap by 0.13 eV. DD-RSH-CAM's share of exact exchange falls from 100% at short range to 8% at long range, which is the inverse of the crystal's electronic permittivity, and is half way between at 0.3 Å. Where a band edge is made of d levels whose shell isn't full, DD-RSH-CAM's gap can be far too wide: by 1 to 3 eV in the monoxides from MnO to NiO (Liu et al., 2020, J. Phys.: Condens. Matter 32, 015502). In our tests it is 0.7 eV too wide in TiO₂, whose shell is empty, and in LiCoO₂, whose cobalt has no moment, it is 6.5 eV where HSE06 gives 4.2.", "At each structure's end our DFT code searched for a lower electronic state, with the net spin free. The atoms were held in that search, so it can miss a state that is lower only once they have moved. For the states that count it found none more than 0.03 eV lower.", "With r²SCAN+rVV10, VASP also relaxed the states that are stable or nearly so in a larger supercell, of 96 atoms whose images lie 12.7 Å apart, and corrected them likewise. That changed their energies by +0.02 eV at −1. In that cell they and the perfect crystal were last relaxed with four k-points in place of one, which by itself changed their energies by up to 0.01 eV. DD-RSH-CAM wasn't run in that cell, and its energies at those charges are given the same changes. Any other charge takes the change of the nearest one that was repeated.", "As the Fermi level rises through the gap, the defect's charge goes from 0 to −1. (0/−1) is shallow: no deeper state of its hole was found, and a hydrogen-like model with a calculated band mass of 0.74 free-electron masses binds it by roughly 0.083 eV. No positive state was found to be stable in the gap (though the crossing (+1/−1) lies only 0.29 eV inside the valence band).", "Counting from the valence-band top, the study from r²SCAN+rVV10's energies, in HSE06's gap of 1.4 eV, has (0/−1) shallow, about 0.083 eV from the valence-band top by a hydrogen-like model.", "At a charge of −1, it has 6 S at 2.44 Å, where Mo had 6 S at 2.39 Å.", "The defect's own relaxation in DD-RSH-CAM gained 0.00 eV at +1, 0.00 eV at 0 and 0.00 eV at −1.", "Each layer's mean position in its plane was held, since in a supercell one defect can make whole layers slide, as it couldn't in a large crystal. Where Nb has a partly filled d or f shell, its levels are less sure, since its starting structures and spins come from semilocal functionals, and a hybrid too can misplace such a shell.", "A shallow level's depth isn't the hybrid's own, since the model takes the mass and permittivity that the study in r²SCAN used."]}, "run_times": ["HSE06 single point, with a search for lower states, in our DFT code (48 atoms): 139 s on 8 vCPUs (AMD EPYC).", "HSE06 relaxation, with a search for lower states, in our DFT code, 4 runs (48 atoms): 68 to 349 s each on 8 vCPUs (AMD EPYC).", "HSE06 band edges of the host in our DFT code (3 atoms): 7 s on 16 vCPUs (AMD EPYC).", "HSE06 relaxation of the host's own cell in our DFT code (3 atoms): 12 s on 8 vCPUs (AMD EPYC).", "HSE06 band edges of the host in our DFT code (3 atoms): 26 s on 8 vCPUs (Intel Xeon).", "DD-RSH-CAM single point, with a search for lower states, in our DFT code (48 atoms): 165 s on 8 vCPUs (AMD EPYC).", "DD-RSH-CAM relaxation, with a search for lower states, in our DFT code, 4 runs (48 atoms): 103 to 1,166 s each on 8 vCPUs (AMD EPYC, Intel Xeon).", "DD-RSH-CAM band edges of the host in our DFT code (3 atoms): 7 s on 16 vCPUs (AMD EPYC).", "DD-RSH-CAM relaxation of the host's own cell in our DFT code (3 atoms): 15 s on 8 vCPUs (Intel Xeon).", "DD-RSH-CAM band edges of the host in our DFT code (3 atoms): 17 s on 8 vCPUs (Intel Xeon).", "HSE06 single point of a reference in our DFT code, 2 runs (1 atoms): 11 to 20 s each on 8 vCPUs (AMD EPYC).", "r²SCAN+rVV10 single point, with a search for lower states, in our DFT code, 2 runs (48 atoms): 67 to 149 s each on 8 vCPUs (AMD EPYC, Intel Xeon).", "r²SCAN+rVV10 single point of a reference in our DFT code, 2 runs (1 atoms): 3 to 4 s each on 8 vCPUs (AMD EPYC)."]}